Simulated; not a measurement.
{"fragment": "Mo(C6H6)2", "formula": "MoC12H12", "covered_by": "O*, 8 in the cell, or 4.6 a nm²", "abbreviations": {"C6H6": "benzene, C6H6"}, "face": "Mo(110)", "about": "Part of a network of reactions for the thermal atomic layer deposition of Mo on itself. The slab was cut from the crystal at rev-vdW-DF2's lattice (a = 3.149 Å), and is 6.7 Å thick, with its lowest 50% of atoms held. In rev-vdW-DF2's tests of this slab with Cl, CO and an adatom, a finer k-mesh than the energies' moved an energy of adsorption by up to 0.03 eV (1.5%), a wider cell (where the site was the same) by 0.02 eV (0.8%), and more held layers by 0.02 eV (0.9%), where the percentages are of those energies' mean size. ", "method": "Plane-wave PAW DFT in our DFT code. rev-vdW-DF2 made the structures and vibrations, from starts that learned potentials proposed, and r²SCAN+rVV10, optB88-vdW and RPBE are single points on those structures. optB88-vdW is close kin to rev-vdW-DF2, so their agreement shows little. RPBE has no dispersion, so it binds large fragments too weakly, to the slab and to each other. A star marks what is adsorbed. Energies are electronic, with no zero-point energy unless they say so. PET-MAD ran with D3 dispersion. The slab is Mo100, with its lowest 50 atoms held, in a cell of 1.75 nm² by 27.5 Å, with a dipole correction. Its k-mesh is 2×2 shifted for structures and 3×3 for energies, which are extrapolated from a Gaussian smearing of 0.2 eV. Each energy had a search for lower electronic states. rev-vdW-DF2's also tested for a magnet, and the other methods have spin only where it found one. In a bond or a structure the slab's atoms are marked (s) and the layer's (l), and z is from the slab's highest atom under the layer alone. Atoms count as bonded within 1.22 times the sum of their covalent radii plus 0.1 Å, and hollows of different stacking aren't told apart. Wavenumbers are with the slab held still, so by the reduced mass the stretch of a bond to one of its atoms is too low, by up to about half where that atom is much the lighter. The layer is held still too, so the stretch of a heavy atom's bond to one of its light atoms can be several times too low. The layer's copies are spectators, and whatever the equation names is added to them. Every structure has that same count, which stay whole on the slab but are arranged anew, and its energy is taken against the layer alone, as its own search arranged it, which needn't be the lowest way. What is added can squeeze the spectators into the rest of a small cell, which can cost more than on a wide face at this coverage. Only a metal atom that is added, bare or in a complex, may bond to spectators, and not if one of its ligands is their like. Any other bond to one counts as another species, and so as another step. Whether such a layer would form, or last at a process's temperature, isn't tested here.", "the_layer_alone_in_rev-vdW-DF2": {"copies_by_their_bonds": {"O to 3 Mo": 8}}, "known_errors": ["Against 9 binding energies of H, O and small molecules on Ru, Rh and Ir, derived from measurements, the mean absolute error was 0.33 eV (29% of the mean size) in rev-vdW-DF2, 0.49 (43%) in r²SCAN+rVV10, 0.33 (29%) in optB88-vdW and 0.29 (25%) in RPBE. In rev-vdW-DF2, all of them were too strong. RPBE's error is mostly that of NH₃ and two alkanes, which it binds too weakly or not at all. In rev-vdW-DF2, 7 differences between them of over 0.2 eV (0.61 on average) were 25% off, and 100% had the right sign. So rev-vdW-DF2 missed our pass mark (0.2 eV and 25%, with differences under 50% off and 85% right in sign). Trends between faces are barely tested. No measured case had a halogen, a precursor or a large ligand, or was on Mo or a compound.", "In all 26 whole reactions that were checked against tabulated enthalpies (of metal halides, carbonyls and RuO₄), all four methods put the way from the gaseous precursor to the film too far uphill, by a mean 1.6 to 1.9 eV a molecule (47% to 57% of the mean size). Their spread doesn't show this error, and how it's shared among the steps is unknown.", "That check is of clean faces. Among spectators only two values were checked, water's binding among O on Ru and CO's barrier to burning among O on Rh (with 0.44 of a layer, against the measured 0.5), and the mean absolute error was 0.18 eV (20% of the mean size) in rev-vdW-DF2, 0.33 (37%) in r²SCAN+rVV10, 0.18 (21%) in optB88-vdW and 0.27 (30%) in RPBE. These are too few for a pass.", "A lower arrangement may exist. A fragment that is no step's reactant has seldom had such a start.", "Of 161 random states and tops on covered faces, a search twice as long from another seed found one lower by over 0.1 eV for 29 (18%), by 1.12 eV at most, and only a higher one for 25. It found one for 1 of the 2 that had none.", "In 14 random cases with no spin in the narrower cells, VASP's r²SCAN+rVV10 gave the saddles' heights over their two ends within 0.008 eV of this program's on average (1.0% of their mean size), and 0.04 eV at worst."], "search": "The learned potential PET-MAD relaxed 56 starts, and then 48 changes to the lowest. The starts brought the free molecule down onto the layer or into a hole in it, or took its poses from the clean face, so a lower form may lie behind a barrier. Another learned potential relaxed the lowest again. DFT relaxed 5 of the proposed structures.", "reaction": "Mo(C6H6)2(g) → Mo(C6H6)2*", "its_energy_eV": {"covered": {"rev-vdW-DF2": -1.85, "r²SCAN+rVV10": -2.1, "optB88-vdW": -1.73, "RPBE": 0.08, "range": "2.18 eV, 151% of their mean size (0.37 eV without RPBE)", "signs": "differ, but only by RPBE's"}, "clean": {"rev-vdW-DF2": -2.0, "r²SCAN+rVV10": -2.25, "optB88-vdW": -1.86, "RPBE": -0.15}}, "rise_from_the_clean_face_eV": {"rev-vdW-DF2": 0.15, "r²SCAN+rVV10": 0.15, "optB88-vdW": 0.13, "RPBE": 0.22, "range": "0.09 eV, 55% of their mean size (0.02 eV without RPBE)", "signs": "agree"}, "in_rev-vdW-DF2": {"bonded": "C to 1 Mo (×5); C to 3 Mo", "bonded_on_the_clean_face": "C to 3 Mo; C to 1 Mo (×5)", "bonds_to_the_slab_Å": {"C2–Mo(s)": [2.27], "C4–Mo(s)": [2.6], "C6–Mo(s)": [2.33], "C8–Mo(s)": [2.61], "C10–Mo(s)": [2.27], "C12–Mo(s)": [2.47, 2.58, 2.6]}, "own_bonds_Å": {"Mo1–C2": 2.26, "Mo1–C4": 2.35, "C2–C4": 1.46, "Mo1–C6": 2.3, "C4–C6": 1.47, "Mo1–C8": 2.33, "C6–C8": 1.46, "Mo1–C10": 2.27, "C8–C10": 1.46, "Mo1–C12": 2.5, "C2–C12": 1.49, "C10–C12": 1.49, "Mo1–C14": 2.24, "Mo1–C16": 2.28, "C14–C16": 1.42, "Mo1–C18": 2.25, "C16–C18": 1.42, "Mo1–C20": 2.26, "C18–C20": 1.43, "Mo1–C22": 2.27, "C20–C22": 1.42, "Mo1–C24": 2.26, "C14–C24": 1.43, "C22–C24": 1.42}, "bader_charge_e": -0.55, "bader_charges_e": {"Mo1": 1.12, "C2": -0.32, "C4": -0.22, "C6": -0.28, "C8": -0.22, "C10": -0.31, "C12": -0.3, "C14": -0.13, "C16": -0.11, "C18": -0.12, "C20": -0.13, "C22": -0.11, "C24": -0.12}, "work_function_eV": {"the_layer_alone": 5.01, "with_it": 4.01}, "wavenumbers_cm-1": "34 40 41 83 93 106 120 166 191 236 248 278 334 358 370 380 389 458 476 516 528 536 590 594 605 670 678 679 774 808 811 821 834 840 849 857 868 895 897 906 956 957 974 987 992 1017 1051 1081 1106 1112 1122 1202 1248 1302 1304 1305 1331 1344 1375 1408 1412 1433 1450 2772 3031 3048 3055 3061 3064 3078 3081 3085 3093 3097 3100", "to_the_nearest_spectators_Å": ["H5–O(l) 2.54", "H3–O(l) 3.00", "H9–O(l) 3.03"], "structure_Å": "Mo1 0.00 0.00 3.97; C2 -1.22 -0.68 2.19; H3 -2.19 -1.11 2.45; C4 -0.02 -1.52 2.17; H5 -0.10 -2.57 2.44; C6 1.30 -0.89 2.29; H7 2.16 -1.48 2.60; C8 1.42 0.57 2.21; H9 2.39 1.02 2.48; C10 0.23 1.40 2.20; H11 0.28 2.45 2.50; C12 -1.07 0.76 1.84; H13 -1.96 1.38 2.08; C14 0.88 -0.99 5.77; H15 1.63 -1.79 5.77; C16 1.30 0.37 5.80; H17 2.36 0.62 5.83; C18 0.33 1.41 5.70; H19 0.65 2.45 5.66; C20 -1.06 1.08 5.65; H21 -1.81 1.87 5.55; C22 -1.48 -0.28 5.68; H23 -2.54 -0.53 5.59; C24 -0.51 -1.33 5.72; H25 -0.83 -2.37 5.71; Mo(s) -1.26 -0.99 -0.05; Mo(s) 1.51 -1.01 -0.02; Mo(s) 0.53 1.55 -0.05; Mo(s) -2.25 1.59 -0.16; O(l) 0.88 -4.52 1.14; O(l) -4.38 -2.68 1.13; O(l) 4.69 2.47 1.16"}, "run_times": ["a search for a fragment's layers with the learned potential PET-MAD (137 atoms): 3,365 s on 16 vCPUs (AMD EPYC).", "anneals by molecular dynamics, and relaxations with a learned potential, and not DFT (108 atoms): 168 s on one shared H100.", "relaxations with a learned potential, and not DFT, 2 runs (108 to 133 atoms): 2 s each on one shared H100.", "rev-vdW-DF2 relaxation of a slab in our DFT code, 9 runs (108 to 133 atoms): 84 to 2,171 s each on 16 vCPUs (AMD EPYC, Intel Xeon).", "rev-vdW-DF2 single point on a slab in our DFT code, with a search for lower electronic states, 2 runs (108 atoms): 61 to 362 s each on 16 vCPUs (AMD EPYC).", "a search for a fragment's poses with the learned potential PET-MAD (125 atoms): 539 s on 16 vCPUs (AMD EPYC).", "a search for a fragment's poses among spectators with the learned potential PET-MAD (133 atoms): 545 s on 16 vCPUs (Intel Xeon).", "a run of our DFT code that needed more memory, 2 runs (108 to 133 atoms): 223 to 661 s each on 16 vCPUs (AMD EPYC, Intel Xeon).", "rev-vdW-DF2 single point on a slab in our DFT code, with a search for lower electronic states, 2 runs (108 to 133 atoms): 267 to 447 s each on 32 vCPUs (AMD EPYC, Intel Xeon).", "r²SCAN+rVV10 single point on a slab in our DFT code, with a search for lower electronic states, 2 runs (108 to 133 atoms): 394 to 861 s each on 16 vCPUs (AMD EPYC, Intel Xeon).", "optB88-vdW single point on a slab in our DFT code, with a search for lower electronic states, 2 runs (108 to 133 atoms): 109 to 132 s each on 16 vCPUs (AMD EPYC).", "RPBE single point on a slab in our DFT code, with a search for lower electronic states, 2 runs (108 to 133 atoms): 138 to 159 s each on 16 vCPUs (AMD EPYC, Intel Xeon).", "rev-vdW-DF2 force constants of an adsorbate by finite differences in our DFT code, 5 runs (133 atoms): 1,514 to 2,086 s each on 16 vCPUs (AMD EPYC, Intel Xeon)."]}